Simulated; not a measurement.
{"formula": "Al2O3", "space_group": "C2/m", "property": "band gap", "method": {"name": "HSE06, without phonons or spin–orbit coupling, but for the values that name the coupling", "program": "dft"}, "notes": ["The remaining notes are on the crystal's structure and ground state.", "A crystal with this formula and space group has been made, but this one began from another, predicted structure, and needn't have the same arrangement of atoms."], "values": {"band_gap_eV": 6.58, "gap_type": "direct", "valence_top_at": "Γ", "conduction_bottom_at": "Γ", "least_direct_gap_eV": 6.58, "band_gap_with_spin_orbit_eV": 6.58}, "measured": ["Measured: band gap 7.4 eV (θ).", "Measured on Al2O3 (α, R-3c): band gap 8.8 eV (direct).", "Measured on Al2O3 (R-3c): band gap 9.0 eV.", "Measured on Al2O3 (α, R-3c): band gap 8.7 eV (single crystal)."], "structure": {"cell": {"a": 9.738, "b": 3.261, "c": 7.147, "beta": 104.64}, "sites": [["Al", "4i", 0.115, 0, 0.4313], ["Al", "4i", 0.238, 0, 0.8433], ["O", "4i", 0.0734, 0, 0.6664], ["O", "4i", 0.1923, 0, 0.0869], ["O", "4i", 0.3242, 0, 0.6234]], "relaxed_in": "r²SCAN", "starting_structure": "a calculated one from the Alexandria database"}, "ground_state": {"method": "r²SCAN", "program": "dft", "energy_above_hull_meV_per_atom": 88, "band_gap_eV": 5.52, "magnetic_order": "none"}, "notes_on_the_results": {"notes": ["Spin–orbit coupling doesn't change the gap in r²SCAN on this structure, and so is taken not to change HSE06's.", "The remaining notes are on the crystal's structure and ground state.", "The crystal lies 88 meV per atom above another structure of this formula, a measured one (COD 2300448) in space group R-3c."], "on_the_method": {"known_error": "In our tests on 19 crystals other than halides to which it gave over 6 eV, HSE06 missed the measured gap, mostly an edge of absorption, by 0.65 eV on average, and was usually too narrow."}}, "run_times": {"this_property": ["HSE06 single point (10 atoms, 48 k-points): 9 s on 16 vCPUs (AMD EPYC).", "r²SCAN+SOC single point with band energies (10 atoms, 108 k-points, with a search for the band edges over many further k-points): 8 s on 16 vCPUs (AMD EPYC).", "Together these used 4.5 vCPU-minutes.", "Of these, the runs added for a study of the band edges with spin–orbit coupling (methods run: r²SCAN+SOC) used 2.1 vCPU-minutes.", "A calculation may also rest on runs that weren't added for it."]}}